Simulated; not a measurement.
{"formula": "AgIrS2", "space_group": "P2_1/m", "property": "electronic permittivity and Born charges", "method": {"name": "HSE06 perturbation theory, with the ions held, on the structure from r²SCAN", "program": "dft", "known_error": "In our tests of HSE06 on 19 crystals without moments, the electronic permittivity was typically 2% from the measured one, and at worst 35% too low."}, "notes": ["The indices and the reflectance, at normal incidence, hold well below the gap and above the vibrations, and the polarisability is by Clausius and Mossotti's relation. A single permittivity is a mean over directions, and the single index and the reflectance follow from the mean electronic permittivity. The principal indices are listed lowest first, and the birefringence is their spread.", "Tensors have x along a and y in the plane of a and b, and a Born tensor is that of the atom at its site's listed position, with a row for each direction of the field. An element's sites are numbered in the structure's order.", "The structure's stability wasn't tested in HSE06.", "The values leave out spin–orbit coupling.", "The remaining notes are on the crystal's structure and ground state.", "r²SCAN puts Cu's and Ag's filled d levels too high, so such a compound's gap is typically 0.6 to 1.1 eV too narrow, and can close."], "caution": "Some of these results are doubtful; see the notes after them.", "structure": {"cell": {"a": 6.188, "b": 3.571, "c": 7.393, "beta": 106.18}, "sites": [["Ag", "2e", 0.2234, 0.25, 0.0012], ["Ir", "2e", 0.7499, 0.25, 0.4969], ["S", "2e", 0.1352, 0.25, 0.6661], ["S", "2e", 0.3588, 0.25, 0.3362]], "relaxed_in": "r²SCAN", "starting_structure": "a calculated one from the Alexandria database"}, "values": {"electronic_permittivity": 9.0, "refractive_index": 3.0, "principal_refractive_indices": [2.907, 3.041, 3.049], "birefringence": 0.141, "reflectance_below_the_gap": 0.25, "electronic_polarisability_Å3_per_formula_unit": 13.6, "electronic_permittivity_tensor": [[9.29, 0, 0.02], [0, 9.25, 0], [0.02, 0, 8.45]], "born_charges_e": [{"site": "Ag", "mean": 0.55, "tensor": [[0.26, 0, 0], [0, 0.23, 0], [0, 0, 1.16]]}, {"site": "Ir", "mean": 0.3, "tensor": [[0.97, 0, -0.01], [0, 0.94, 0], [-0.01, 0, -1.03]]}, {"site": "S1", "mean": -0.43, "tensor": [[-0.63, 0, 0.01], [0, -0.61, 0], [0.08, 0, -0.06]]}, {"site": "S2", "mean": -0.41, "tensor": [[-0.6, 0, -0.01], [0, -0.56, 0], [-0.07, 0, -0.08]]}]}, "ground_state": {"method": "r²SCAN", "program": "dft", "energy_above_hull_meV_per_atom": 0, "magnetic_order": "none"}, "notes_on_the_results": {"notes": ["Where the gap without exact exchange is narrow or closed, as it is here, HSE06's electronic permittivity can be far off."]}, "run_times": {"this_property": ["HSE06 single point (8 atoms, 48 k-points): 14 s on 16 vCPUs (AMD EPYC).", "HSE06 DFPT permittivity and Born charges with their ground state (8 atoms, 48 k-points, further k-points of its own for the field's response): 1.8 min on 16 vCPUs (AMD EPYC).", "Together these used 32 vCPU-minutes."]}}